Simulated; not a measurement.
{"formula": "Ca3CmTi4O12", "space_group": "Pm", "property": "band gap", "method": {"name": "HSE06, without phonons or spin–orbit coupling", "program": "dft"}, "notes": ["HSE06 exaggerates a metal's splitting of the spins, and can make a half-metal of one that really has no such gap, or no moments.", "The calculation keeps the crystal's symmetry, so it could miss a gap that needs orbitals or charges to order, or atoms to pair.", "The remaining notes are on the crystal's structure and ground state.", "Nearly all the compounds of Cm from which the hull is built are copies of like elements' compounds, so a missing competing phase is likelier than usual.", "r²SCAN+U can choose the wrong magnetic order, or give one to a crystal that really has none."], "caution": "Some of these results are doubtful; see the notes after them.", "values": {"band_gap_eV": 0.0, "gap_of_one_spin_eV": 4.18, "sizes_of_the_largest_moments_within_atomic_spheres_μB": {"Cm": 6.43, "Ti": 0.19}}, "structure": {"cell": {"a": 5.395, "b": 7.682, "c": 5.493, "beta": 90.15}, "sites": [["Ca", "1a", 0, 0, 0], ["Ca", "1a", 0.4831, 0, 0.5015], ["Ca", "1b", 0.5025, 0.5, 0.5909], ["Cm", "1b", 0.9814, 0.5, 0.0952], ["Ti", "2c", 0.4899, 0.2462, 0.0444], ["Ti", "2c", 0.9936, 0.2467, 0.547], ["O", "1a", 0.5712, 0, 0.0697], ["O", "1a", 0.9115, 0, 0.5645], ["O", "1b", 0.0729, 0.5, 0.5296], ["O", "1b", 0.4117, 0.5, 0.0225], ["O", "2c", 0.1977, 0.2111, 0.2514], ["O", "2c", 0.2857, 0.2069, 0.7542], ["O", "2c", 0.7026, 0.296, 0.3329], ["O", "2c", 0.7856, 0.2912, 0.8377]], "relaxed_in": "r²SCAN+U (U = 1.4 eV on Ti)", "starting_structure": "a guess, made by putting other elements into another crystal's structure, with its cell estimated from like compounds, by learned potentials and a fit to DFT's volumes"}, "ground_state": {"method": "r²SCAN+U", "program": "dft", "energy_above_hull_meV_per_atom": 0, "band_gap_eV": 0.0, "band_gap_with_spin_orbit_eV": 0.0, "magnetic_order": "ferromagnetic"}, "notes_on_the_results": {"notes": ["It is a half-metal in HSE06: the majority spin has a gap of 4.18 eV, with the Fermi level about 4.0 eV above the gap's lower edge.", "In r²SCAN+U it is a half-metal too.", "The remaining notes are on the crystal's structure and ground state.", "The ground state's Fermi level lies about 0.6 eV above a gap of about 2.1 eV, with 1 electron between them for every 20 atoms.", "The crystal comes out as a metal with its U, which suits insulators: a U favours moments, and an order of charges or orbitals that would open a gap can be missed."], "on_the_method": {"known_error": "In our tests HSE06 and r²SCAN disagreed on which magnets are half-metals, as on Co₂MnSi and Co₂FeSi, and we have no test of one spin's gap against measurement."}}, "run_times": {"this_property": ["HSE06 single point with band energies, 2 runs (20 atoms, 64 k-points, bands at 2 k-points, spin-polarised): 11 to 23 min each on 16 vCPUs (Intel Xeon).", "PBEsol+U single point, 3 runs (20 atoms, 12 k-points, spin-polarised): 32 to 47 s each on 4 vCPUs (Intel Xeon), summing to 2.0 min.", "PBEsol+U search for the lowest filling of the orbitals (20 atoms, 12 k-points, spin-polarised, light settings): 7.8 min on 4 vCPUs (Intel Xeon).", "Together these used 9.8 vCPU-hours."]}}